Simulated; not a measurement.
{"formula": "Ba3Bi6GeSe13", "space_group": "P2_1/m", "property": "orbital make-up of the electronic states", "method": {"name": "r²SCAN+rVV10, with Löwdin's projections of the states", "program": "our DFT code", "known_error": "In our tests on 61 crystals, our DFT code and VASP agreed within 0.05 eV on a centre and 1 point on a share nine times in ten, but another choice of orbitals often changes a share by 10 to 60% of itself, and typically moves a centre by 0.1 eV, or by 0.3 for an early metal's d and 0.7 for a metal's p."}, "notes": ["Our DFT code projects the states on free atoms' orbitals, made orthogonal by Löwdin's method, and our own script averages over energy, so counts and shares are approximate.", "A shell's centre is the mean energy of the middle 80% of its filled states, over all its element's atoms, and its marks are the means around their 10% and 90% points. Its count includes its share of the bonds, so a formally empty shell has one too.", "Energies are from the valence-band top, and states are counted down to −17 eV. A shell may have gaps between its marks, so its centre is a mean and needn't be a level. Weight in a distant band can pull a mark far out, and the centre too.", "The shares of the highest filled and the lowest empty state are means over any states that are degenerate with them. Those within 0.3 eV can differ, since a flatter band nearby can outweigh that state.", "The rest of the states lies in shells that aren't named, such as most elements' outer s, or in no orbital, as between the atoms. Most metals' empty p shells aren't projected on, so their neighbours' counts and shares take in part of that weight.", "The empty d shell of Ba is projected on for the shares, and not for the counts.", "The d shell of Ba is wide enough to take in part of the neighbours' states, so its weight in the filled states can be too high.", "These states are calculated without spin–orbit coupling, which would split Ba 5p, Bi 6p and Se 4p, and could mix or swap the make-up of the band edges.", "The remaining notes are on the crystal's structure and ground state.", "The ground state's band edges weren't searched for again with spin–orbit coupling, so its gap with that may be too wide. The ground state's two gaps alone don't show whether spin–orbit coupling has inverted the bands.", "Without spin–orbit coupling, the gap in r²SCAN+rVV10 of a compound of Pb, Bi or Po can be far wider than the real one, as it is in PbTe and Bi₂Te₃.", "With spin–orbit coupling a gap in r²SCAN+rVV10 is usually too narrow, unless the bands are inverted, so it needn't be nearer the real one than the gap without."], "values": {"filled_shells": {"Ba 5p": {"electrons_per_atom": 6.0, "centre_eV": -12.64, "lower_mark_eV": -13.4, "upper_mark_eV": -11.9}, "Bi 6s": {"electrons_per_atom": 2.0, "centre_eV": -10.34, "lower_mark_eV": -13.6, "upper_mark_eV": -3.9}, "Bi 6p": {"electrons_per_atom": 2.3, "centre_eV": null, "lower_mark_eV": null, "upper_mark_eV": -1.8}, "Ge 4s": {"electrons_per_atom": 1.9, "centre_eV": -6.4, "lower_mark_eV": -9.6, "upper_mark_eV": -0.3}, "Ge 4p": {"electrons_per_atom": 1.8, "centre_eV": null, "lower_mark_eV": null, "upper_mark_eV": -1.8}, "Se 4p": {"electrons_per_atom": 4.8, "centre_eV": -2.11, "lower_mark_eV": -4.6, "upper_mark_eV": -0.7}}, "shares_within_0.3_eV_of_the_valence_band_top_percent": {"Se 4p": 76, "Ge 4s": 8, "Bi 6s": 6, "Bi 6p": 4, "Ba 5d": 3, "the rest": 3}, "shares_within_0.3_eV_of_the_conduction_band_bottom_percent": {"Bi 6p": 60, "Se 4p": 19, "Ba 5d": 3, "Bi 6s": 1, "Ge 4p": 1, "the rest": 15}, "shares_of_the_highest_filled_state_percent": {"Se 4p": 76, "Bi 6s": 10, "Bi 6p": 8, "Ba 5d": 2, "Ge 4p": 1, "the rest": 4}, "shares_of_the_lowest_empty_state_percent": {"Bi 6p": 63, "Se 4p": 15, "Ba 5d": 4, "Bi 6s": 1, "Ge 4s": 1, "the rest": 16}}, "structure": {"cell": {"a": 17.258, "b": 4.25, "c": 18.424, "beta": 90.49}, "sites": [["Ba", "2e", 0.0182, 0.25, 0.3432], ["Ba", "2e", 0.2403, 0.25, 0.1754], ["Ba", "2e", 0.7477, 0.25, 0.2665], ["Bi", "2e", 0.1744, 0.25, 0.5238], ["Bi", "2e", 0.402, 0.25, 0.9727], ["Bi", "2e", 0.4204, 0.25, 0.5796], ["Bi", "2e", 0.6695, 0.25, 0.6207], ["Bi", "2e", 0.8098, 0.25, 0.044], ["Bi", "2e", 0.9898, 0.25, 0.8831], ["Ge", "2e", 0.4863, 0.25, 0.253], ["Se", "2e", 0.1069, 0.25, 0.0351], ["Se", "2e", 0.1274, 0.25, 0.6648], ["Se", "2e", 0.2253, 0.25, 0.3584], ["Se", "2e", 0.268, 0.25, 0.8744], ["Se", "2e", 0.4022, 0.25, 0.7256], ["Se", "2e", 0.4604, 0.25, 0.4062], ["Se", "2e", 0.5136, 0.25, 0.0989], ["Se", "2e", 0.6232, 0.25, 0.7616], ["Se", "2e", 0.6855, 0.25, 0.9459], ["Se", "2e", 0.6945, 0.25, 0.4438], ["Se", "2e", 0.892, 0.25, 0.7679], ["Se", "2e", 0.9214, 0.25, 0.175], ["Se", "2e", 0.9251, 0.25, 0.5149]], "relaxed_in": "r²SCAN+rVV10", "starting_structure": "a guess, made by putting other elements into another crystal's structure, and relaxing or resizing it with learned potentials"}, "ground_state": {"method": "r²SCAN+rVV10", "program": "our DFT code", "energy_above_hull_meV_per_atom": 9, "magnetic_order": "none"}, "notes_on_the_results": {"notes": ["Part of Bi 6p lies far down, among the s bands, which pull its lower mark down to −10.9 eV, and can pull its centre too, which comes out at −3.89 eV, so neither is given as a value.", "Part of Ge 4p lies far down, among the s bands, which pull its lower mark down to −11.7 eV, and can pull its centre too, which comes out at −3.76 eV, so neither is given as a value.", "The highest energy at which Ba 5p holds most of the states is −12.45 eV, with no empty range between that and the next filled states."]}, "run_times": {"this_property": ["Our DFT code, r²SCAN+rVV10 single point with density of states, 2 runs (46 atoms, 63 k-points, 156-point k-mesh for the density of states): 14 to 16 min each on 16 vCPUs (Intel Xeon).", "Of these, the runs added for the analysis of the shells (methods run: r²SCAN+rVV10) used 4.2 vCPU-hours.", "Of these, the runs added for the analysis of the band edges (methods run: r²SCAN+rVV10) used 3.7 vCPU-hours.", "A calculation may also rest on runs that weren't added for it."]}}